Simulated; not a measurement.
{"formula": "AgAu2PS4", "space_group": "I222", "property": "Mössbauer parameters", "of": {"nucleus": "197Au"}, "method": {"name": "r²SCAN+rVV10", "program": "dft", "known_error": "Those of linear gold(I) were 11 to 38% too small, and those of square-planar gold(III) up to 1.9 mm/s off, most of all where the measured one is near zero."}, "notes": ["Spin–orbit coupling is left out, which can move the gradients at and beside Au. In our tests it moved some heavy elements' by next to nothing, and Bi's in Bi₂Se₃ by over half.", "The remaining notes are on the crystal's structure and ground state.", "r²SCAN+rVV10 puts Cu's and Ag's filled d levels too high, so such a compound's gap is typically 0.6 to 1.1 eV too narrow, and can close.", "With spin–orbit coupling a gap in r²SCAN+rVV10 is usually too narrow, so it needn't be nearer the real one than the gap without."], "values": {"sites": {"Au": {"isomer_shift_mm_per_s": null, "quadrupole_splitting_mm_per_s": -4.68, "Vzz_1e21_V_per_m2": -43.4, "asymmetry": 0.3, "Vzz_axis": "towards a neighbouring S"}}}, "structure": {"cell": {"a": 6.026, "b": 6.352, "c": 8.967}, "sites": [["Ag", "2a", 0, 0, 0], ["Au", "4h", 0.5, 0.2561, 0], ["P", "2d", 0, 0.5, 0], ["S", "8k", 0.1847, 0.3118, 0.8558]], "relaxed_in": "r²SCAN+rVV10", "starting_structure": "a calculated one from the Alexandria database"}, "ground_state": {"method": "r²SCAN+rVV10", "program": "dft", "energy_above_hull_meV_per_atom": 40, "magnetic_order": "none"}, "notes_on_the_results": {"notes": ["The parameters are for atoms at rest. Velocities are for the γ ray of 77.3 keV. The splitting has the sign of eQVzz, for the ground level's tabulated quadrupole moment Q of +547 mb (Stone, IAEA, INDC(NDS)-0833, 2021).", "At Au the isomer shift comes out as +1.36 mm/s.", "By Löwdin's projections in the DFT code, Au's d orbitals hold 9.70 electrons, and dxy + dx²−y² − (dxz + dyz)/2 − dz² is +0.22, with z along the axis of Vzz. These counts move charge from anions to cations, so they compare only between sites with like neighbours, and to about 0.03 electron. A positive imbalance makes Vzz more positive, but uneven p orbitals, which aren't counted, often outweigh it.", "The isomer shift is against a source in Pt, from the density at the nucleus by a straight line that is fitted to the measured shifts of 12 sites. It misses those by nearly a fifth of their range, so the shift isn't given as a value."]}, "run_times": {"this_property": ["r²SCAN+rVV10 single point with electric field gradients (8 atoms, 6×6×6 k-mesh): 14 s on 4 vCPUs (Intel Xeon).", "r²SCAN+rVV10 single point (8 atoms, 6×6×6 k-mesh): 27 s on 4 vCPUs (AMD EPYC).", "Together these used 2.7 vCPU-minutes."]}}